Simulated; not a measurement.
{"formula": "Zr2Ni2Zn", "space_group": "P4/mbm", "property": "plasma frequency and Fermi velocity", "method": {"name": "r²SCAN", "program": "The DFT code and BoltzTraP2 26.3.1", "known_error": "In our tests on 28 metals, its plasma frequencies missed the measured ones by 13% in the median and were mostly too high, most of all in the magnets Fe and FeSn, at 1.7 and 2.6 times the measured."}, "notes": ["BoltzTraP2 interpolated the bands from 336 irreducible k-points. The sums over the Fermi surface are at 300 K, without spin–orbit coupling. The plasma frequency is Drude's, unscreened. All electrons are taken to have one mean free path λ, which isn't calculated. Correlations that make electrons heavier are left out."], "values": {"plasma_frequency_eV": 3.75, "rms_fermi_velocity_1e5_m_per_s": 3.32, "resistivity_times_mean_free_path_1e-16_ohm_m2": 12.9, "lowest_plasma_frequency_eV": 3.26, "highest_plasma_frequency_eV": 4.57, "resistivity_times_mean_free_path_along_best_axis_1e-16_ohm_m2": 10.0, "resistivity_times_mean_free_path_along_worst_axis_1e-16_ohm_m2": 15.0}, "structure": {"cell": {"a": 6.995, "c": 3.275}, "sites": [["Zr", "4g", 0.1742, 0.6742, 0], ["Ni", "4h", 0.3742, 0.8742, 0.5], ["Zn", "2b", 0, 0, 0.5]], "relaxed_in": "r²SCAN", "starting_structure": "a calculated one from the Open Quantum Materials Database"}, "ground_state": {"method": "r²SCAN", "program": "dft", "energy_above_hull_meV_per_atom": 11, "magnetic_order": "none"}, "notes_on_the_results": {"notes": ["The plasma frequency is 3.26 eV in the ab plane and 4.57 along c, with a root mean square of 3.75. On their own k-mesh, these sums have 0.78 states per eV and atom at the Fermi level.", "The resistivity times λ is 15.0 × 10⁻¹⁶ Ω m² in the ab plane and 10.0 along c, with a harmonic mean of 12.9."]}, "run_times": {"this_property": ["r²SCAN single point with band energies (10 atoms, 256 k-points, bands at 60 k-points): 17 s on 4 vCPUs (AMD EPYC).", "r²SCAN single point with band energies, 4 runs (10 atoms, 256 k-points): from 12 s (bands at 140 k-points) to 20 s (bands at 320 k-points) on 16 vCPUs (AMD EPYC), summing to 61 s.", "BoltzTraP2, band interpolation and Boltzmann transport, 3 runs (10 atoms): from 3 s (8 bands, 60 irreducible k-points) to 4 s (10 bands, 336 irreducible k-points) on 4 vCPUs (Intel Xeon), summing to 10 s.", "Together these used 18 vCPU-minutes."]}}